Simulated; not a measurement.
{"formula": "Ti4Mn3Fe", "space_group": "P4/mmm", "property": "magnetic ground state among collinear orders", "method": {"name": "r²SCAN", "program": "dft", "known_error": "On metals of V to Ni other than oxides and halides in our tests, it told rightly whether a magnet has a net moment or is an antiferromagnet in 82 of 96, made strong magnets' net moments 14% too large on average, and gave moments to 13 of 22 that have no magnetic order. Its competing phases and elements may have used any of our builds. Put on one zero, their energies agreed within 0.13 meV per atom in nine of ten, but about one magnetic run in fifty ended in another state."}, "notes": ["The moments are spins alone, and a site's is that within a sphere whose radius is about 0.4 of its atom's shortest bond.", "A label such as Ti1 counts that element's sites, in the structure's order.", "Moments that are too large can reverse the polarisation's sign, as they do in iron.", "r²SCAN puts the magnetic metals Cr, Fe and Co too low in energy beside many of their compounds, so one that has been made can seem unstable, most of all where that element is among its competing phases.", "In our tests r²SCAN made most magnetic metals' net moments too large, a few by over half. A weak moment can be several times too large, and even a large one may not be real."], "caution": "Some of these results are doubtful; see the notes after them.", "values": {"magnetic_order": "ferrimagnetic", "kind_of_order_is_decided_in_this_method": false, "net_moment_μB_per_formula_unit": 2.78, "magnetisation_T": 0.3, "site_moments_μB": {"Ti1": -0.77, "Ti2": -0.73, "Mn1": 2.19, "Mn2": 1.73, "Fe": 1.46}, "spin_polarisation_at_fermi_level_percent": -70, "list_of_orders": [{"order": "the ground state's order (spins opposed in all of the Mn2–Ti1 pairs at 2.59 Å, none of the Fe–Mn2 pairs at 2.98 Å, none of the Mn1–Mn1 pairs at 3.00 Å and none of the Mn1–Mn2 pairs at 3.02 Å)", "energy_meV_per_magnetic_atom": 0}, {"order": "spins opposed in all of the Mn2–Ti1 pairs at 2.59 Å, half of the Fe–Mn2 pairs at 2.98 Å, none of the Mn1–Mn1 pairs at 3.00 Å and half of the Mn1–Mn2 pairs at 3.02 Å (0.8 μB on only half of the Ti and 0.3 μB on Fe)", "energy_meV_per_magnetic_atom": 53}, {"order": "spins opposed in none of the Fe–Mn2 pairs at 2.98 Å, none of the Mn1–Mn1 pairs at 3.00 Å and all of the Mn1–Mn2 pairs at 3.02 Å (no moment on Ti)", "energy_meV_per_magnetic_atom": 76}]}, "structure": {"cell": {"a": 3.005, "c": 12.003}, "sites": [["Ti", "2g", 0, 0, 0.1282], ["Ti", "2g", 0, 0, 0.3778], ["Mn", "1c", 0.5, 0.5, 0], ["Mn", "2h", 0.5, 0.5, 0.2514], ["Fe", "1d", 0.5, 0.5, 0.5]], "relaxed_in": "r²SCAN", "starting_structure": "a calculated one from the Alexandria database"}, "ground_state": {"method": "r²SCAN", "program": "dft", "energy_above_hull_meV_per_atom": 5}, "notes_on_the_results": {"notes": ["By their coarse meshes of k-points, the list's energies can be several meV off.", "The polarisation is averaged over about 0.1 eV, and is negative since it favours the minority spin.", "The magnetic order is undecided, since the lowest states are too close to rank with confidence. The values are for one of them.", "No state is clearly lower than this one, of those found from 44 collinear starts. The list's distances and energies, per Mn or Fe atom, are from rougher runs with fewer k-points, on the structure relaxed from parallel spins. With the two compared states relaxed and with the full k-points, this state lies 0.1 meV per Mn or Fe atom above the state whose large Mn and Fe spins are parallel. That is so slight that the simpler state is shown by convention. The list leaves out further states, from +107 up."]}}